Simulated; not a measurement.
{"material": "amorphous SiO₂/largely crystalline HfO₂ with an oxide layer of 50% Sr and 50% Zr, at 10.9×10¹⁴ cations/cm²", "family": "thinner and thicker dipole layers between amorphous silica and largely crystalline hafnia", "design": {"dopant": "Zr", "codopant": "Sr", "share": 50, "cations": 12}, "added_cations_1e14_per_cm2": {"Sr": 5.44, "Zr": 5.44}, "method": "Learned potentials made this structure. NEP89 quenched the two films, and PET-MAD relaxed them, and then, with every mass set to 25 u, melted the middle of the stack at 5000 K, held it at 3200 K for 4.5 ps, cooled it to 1400 K in 9 ps and then to 100 K, and relaxed it. r²SCAN at 500 eV (PAW, Γ point, dipole correction) then relaxed it for up to 12 steps, towards 0.12 eV/Å. Atoms tagged 0 stayed where the potentials put them, and those tagged 2 moved as one body. The undoped stacks' and crystalline oxides' values were calculated beforehand in the DFT code, with the same PAW files. A threshold shift is the vacuum step of a blank, which is the same stack with a layer of HfO₂, less this stack's. The blank's layer has as many cations as this one. What HSE06 adds to the blank is taken from a blank with eight. No cell was tested for whether bonds still join the silica to the hafnia.", "check_against_measurements": "At this dose the method failed its check. With La, Al and Y, mean shifts from the blank were 0.37 V off, where predicting no shift gives 0.29, though the three came out in the measured order. From the stack with no layer, which wasn't the check's zero, they were 0.20 V off. The measured values were interpolated or scaled from other doses, and the other elements and quantities are unchecked at this one. Measured with Sr alone, in other stacks: the most negative of five caps of unknown dose (Kirsch et al., Applied Physics Letters, 2008), whose shifts were 0.25 to 0.6 V in size (Sivasubramani et al., VLSI Symposium 2007). No measured shift was compared for Zr.", "limits": "There is no silicon channel, gate metal or fixed charge, and the layer was put at the interface by hand. The potentials have no explicit long-range electrostatics. PET-MAD's energies favour large dipoles more than r²SCAN's do, so it probably exaggerates differences between layers. The slab's free faces can set its gap. The melt's height is fixed by an assumed volume for each oxide, which the added thickness mostly repeats.", "note": "This is one small glass. Its step scatters from glass to glass by 0.6 to 1.2 V, depending on the layer, so only the mean of many is a prediction. A state's shares are as the DFT code divides it among the atoms, and another division would give other shares.", "zero_of_the_shifts": "The blank only adds HfO₂ to HfO₂, which should shift nothing, yet its vacuum step lies 0.41 ± 0.05 V from that of the stack with no layer, for an unknown cause. So the zero of these shifts is unsure by about that much, and those from the blank were mostly more negative than the measured ones.", "threshold_shift_of_all_cells_V": {"mean": -0.906, "standard_error": 0.074, "cells": 127, "mean_from_the_stack_with_no_layer": -0.501}, "r2SCAN": {"vacuum_step_hafnia_less_silica_eV": -0.54, "slab_gap_eV": 4.168, "highest_filled_state_shares": {"Si": 0.0, "O": 0.95, "Hf": 0.02, "Sr": 0.01, "Zr": 0.02}, "lowest_empty_state_shares": {"Si": 0.03, "O": 0.44, "Hf": 0.43, "Sr": 0.02, "Zr": 0.07}, "threshold_shift_V": -1.283, "largest_force_left_eV_per_angstrom": 0.082, "dopants": {"Sr": {"effective_coordination_number": 5.26, "oxygen_bond_angstrom": 2.513, "share_of_its_oxygens_on_Si": 0.46, "share_of_its_oxygens_on_Hf": 0.39}, "Zr": {"effective_coordination_number": 5.24, "oxygen_bond_angstrom": 2.085, "share_of_its_oxygens_on_Si": 0.15, "share_of_its_oxygens_on_Hf": 0.63}}, "Si_O_Si_bridges": 44, "oxygens_on_one_Si": 8, "O_O_bonds": 0}, "structure_from_the_learned_potentials": {"cell_angstrom": [10.5, 10.5, 30.0], "elements": "Si Si Si O O O O O Si O O O O O O O O O Si O Si O O O Si O O O O O Si O Si O O Si Si O Si Si Si O O O Si O O O Si O O Si O Si Si O O O O O O O O Si O O O Si Si O Si Si Hf O O Hf Hf O Hf O O O O O O Hf O Hf O Hf Hf O O Hf Hf O O O O Hf O O Hf O O O O Hf Hf Hf O Hf O O O O O Hf O O O O O Hf O Hf Hf O Hf O O O Hf O Hf O O O O O Hf O O O O Sr Sr Zr Zr O O Zr O O O O Sr O O Sr O O Zr Sr Zr O O O O O Zr O Sr O", "tags": "101000110010010110110100101010110101100011110110011011010001100101011000122122212221121222221212122211121121112211112121112121221111222221211121111111111111111111111111111111", "positions_angstrom": [[4.202, 9.006, 10.994], [5.356, 6.507, 5.752], [5.56, 1.586, 9.08], [4.18, 5.397, 5.591], [1.628, 4.806, 5.519], [1.114, 8.47, 7.686], [5.062, 2.608, 10.232], [5.333, 4.365, 12.295], [8.049, 5.33, 5.963], [6.78, 2.412, 8.416], [9.542, 1.248, 13.084], [6.089, 2.103, 5.899], [2.906, 4.525, 7.815], [3.435, 1.988, 12.421], [0.042, 10.028, 5.887], [8.87, 3.279, 11.658], [3.261, 5.727, 12.857], [6.75, 5.894, 5.158], [3.108, 5.555, 9.095], [5.505, 9.443, 11.918], [1.043, 8.726, 6.093], [5.124, 8.19, 9.804], [2.514, 9.02, 5.534], [9.442, 9.755, 8.22], [0.489, 0.929, 9.484], [4.476, 9.098, 7.438], [3.381, 10.348, 10.72], [7.927, 3.803, 6.472], [1.396, 0.421, 12.556], [8.487, 1.21, 6.669], [8.466, 4.624, 10.889], [1.703, 1.681, 10.229], [0.017, 8.71, 8.843], [6.908, 4.66, 10.406], [3.513, 2.834, 5.878], [0.531, 0.999, 13.864], [8.867, 1.679, 11.666], [0.571, 7.324, 5.433], [4.574, 1.642, 6.251], [4.758, 7.742, 8.272], [5.394, 4.106, 10.716], [9.596, 1.243, 10.291], [6.141, 0.219, 9.732], [7.337, 1.139, 11.813], [0.358, 5.767, 5.872], [8.751, 5.733, 12.007], [0.703, 9.774, 9.881], [5.62, 6.753, 7.334], [9.351, 6.058, 8.398], [2.086, 5.766, 10.363], [9.197, 4.876, 9.472], [4.083, 9.208, 5.857], [4.499, 5.134, 9.841], [4.697, 5.291, 13.51], [9.804, 0.37, 7.091], [9.726, 7.386, 9.289], [4.896, 7.964, 5.132], [0.142, 5.61, 7.493], [4.504, 1.344, 7.856], [7.981, 9.166, 11.276], [3.174, 7.909, 11.566], [0.369, 1.413, 7.795], [4.37, 0.25, 5.433], [2.282, 6.524, 11.858], [9.456, 5.36, 5.137], [0.845, 6.783, 12.539], [3.315, 7.041, 8.438], [2.562, 1.06, 11.528], [6.794, 10.226, 11.164], [8.207, 6.273, 7.284], [3.06, 4.377, 6.191], [7.349, 2.369, 6.88], [6.421, 7.609, 19.663], [9.933, 5.174, 24.811], [6.436, 7.981, 24.867], [8.058, 10.255, 20.79], [1.186, 9.132, 24.436], [9.935, 10.424, 24.813], [8.183, 3.881, 24.44], [4.692, 3.666, 18.797], [1.185, 7.662, 23.045], [1.183, 5.137, 22.854], [2.933, 5.174, 24.807], [2.905, 3.764, 20.609], [7.778, 9.586, 15.628], [2.935, 1.298, 23.337], [9.827, 2.445, 17.204], [8.186, 9.131, 24.44], [6.431, 2.731, 24.868], [6.434, 1.295, 23.342], [1.184, 3.882, 24.435], [8.182, 2.41, 23.054], [6.339, 3.74, 20.742], [2.935, 6.548, 23.337], [8.113, 4.776, 20.722], [4.693, 10.387, 22.855], [6.383, 9.059, 21.106], [2.935, 7.984, 24.863], [4.69, 5.138, 22.855], [4.685, 3.882, 24.438], [2.907, 6.249, 21.232], [9.949, 5.413, 17.567], [1.334, 10.345, 20.751], [8.185, 7.661, 23.051], [0.973, 3.614, 18.977], [6.37, 0.468, 17.687], [8.184, 5.134, 22.857], [8.05, 4.674, 17.226], [9.96, 7.134, 18.943], [2.862, 2.574, 18.921], [4.687, 7.662, 23.049], [9.932, 1.296, 23.34], [2.992, 9.11, 20.971], [9.896, 3.654, 20.927], [9.76, 8.429, 17.433], [6.467, 6.259, 21.228], [8.184, 10.385, 22.858], [6.255, 2.282, 18.835], [6.434, 5.172, 24.814], [9.945, 0.813, 21.153], [1.36, 6.256, 19.15], [0.864, 5.254, 15.09], [1.183, 10.387, 22.853], [9.935, 2.278, 19.325], [9.938, 7.983, 24.863], [4.666, 10.352, 20.738], [4.688, 9.132, 24.438], [1.182, 2.411, 23.046], [1.135, 4.917, 20.68], [1.278, 1.051, 19.084], [6.506, 1.076, 20.957], [9.899, 6.253, 21.015], [6.436, 6.545, 23.341], [4.685, 2.412, 23.048], [9.934, 6.546, 23.339], [6.435, 10.422, 24.816], [2.936, 10.424, 24.806], [6.732, 3.107, 17.032], [2.932, 2.734, 24.861], [7.944, 6.041, 19.059], [4.66, 4.875, 20.672], [2.929, 1.08, 21.261], [9.935, 2.733, 24.865], [0.822, 8.709, 19.676], [5.07, 8.575, 15.565], [6.762, 7.099, 11.674], [10.035, 8.862, 12.75], [2.86, 7.684, 19.532], [4.645, 9.645, 17.194], [8.373, 8.575, 19.658], [4.415, 1.182, 19.187], [8.08, 9.609, 17.588], [5.736, 6.544, 13.76], [6.771, 5.938, 16.43], [4.48, 4.403, 14.798], [3.413, 0.474, 16.532], [4.377, 5.312, 16.958], [4.68, 6.369, 19.273], [2.964, 8.338, 17.628], [3.467, 2.243, 14.808], [4.8, 8.945, 19.244], [6.68, 8.19, 17.628], [0.625, 3.921, 16.569], [1.22, 9.921, 16.973], [6.804, 7.676, 15.4], [0.234, 10.211, 14.758], [0.972, 2.297, 14.688], [2.573, 3.39, 17.037], [8.889, 4.266, 15.297], [8.704, 7.216, 14.306], [9.766, 5.62, 13.982], [8.168, 3.408, 19.085], [8.124, 1.784, 15.437], [8.581, 0.665, 18.996]]}, "structure_after_r2SCAN": {"cell_angstrom": [10.5, 10.5, 30.0], "elements": "Si Si Si O O O O O Si O O O O O O O O O Si O Si O O O Si O O O O O Si O Si O O Si Si O Si Si Si O O O Si O O O Si O O Si O Si Si O O O O O O O O Si O O O Si Si O Si Si Hf O O Hf Hf O Hf O O O O O O Hf O Hf O Hf Hf O O Hf Hf O O O O Hf O O Hf O O O O Hf Hf Hf O Hf O O O O O Hf O O O O O Hf O Hf Hf O Hf O O O Hf O Hf O O O O O Hf O O O O Sr Sr Zr Zr O O Zr O O O O Sr O O Sr O O Zr Sr Zr O O O O O Zr O Sr O", "tags": "101000110010010110110100101010110101100011110110011011010001100101011000122122212221121222221212122211121121112211112121112121221111222221211121111111111111111111111111111111", "positions_angstrom": [[4.175, 9.0, 10.964], [5.356, 6.507, 5.752], [5.562, 1.571, 9.059], [4.18, 5.397, 5.591], [1.628, 4.806, 5.519], [1.114, 8.47, 7.686], [5.031, 2.59, 10.177], [5.355, 4.313, 12.201], [8.049, 5.33, 5.963], [6.78, 2.412, 8.416], [9.564, 1.229, 12.918], [6.089, 2.103, 5.899], [2.906, 4.525, 7.815], [3.479, 2.0, 12.286], [0.042, 10.028, 5.887], [8.771, 3.247, 11.561], [3.19, 5.66, 12.66], [6.75, 5.894, 5.158], [3.069, 5.563, 9.075], [5.471, 9.453, 11.888], [1.043, 8.726, 6.093], [5.13, 8.181, 9.794], [2.514, 9.02, 5.534], [9.442, 9.755, 8.22], [0.483, 0.928, 9.453], [4.476, 9.098, 7.438], [3.384, 10.346, 10.624], [7.927, 3.803, 6.472], [1.45, 0.41, 12.487], [8.487, 1.21, 6.669], [8.412, 4.576, 10.759], [1.684, 1.697, 10.188], [0.017, 8.71, 8.843], [6.866, 4.644, 10.252], [3.513, 2.834, 5.878], [0.544, 1.042, 13.719], [8.824, 1.655, 11.552], [0.571, 7.324, 5.433], [4.574, 1.642, 6.251], [4.758, 7.742, 8.272], [5.367, 4.09, 10.629], [9.548, 1.247, 10.177], [6.14, 0.197, 9.682], [7.303, 1.111, 11.782], [0.358, 5.767, 5.872], [8.727, 5.716, 11.817], [0.701, 9.784, 9.867], [5.62, 6.753, 7.334], [9.351, 6.058, 8.398], [1.986, 5.788, 10.269], [9.192, 4.801, 9.372], [4.083, 9.208, 5.857], [4.449, 5.146, 9.828], [4.63, 5.27, 13.322], [9.804, 0.37, 7.091], [9.716, 7.383, 9.28], [4.896, 7.964, 5.132], [0.142, 5.61, 7.493], [4.504, 1.344, 7.856], [7.949, 9.156, 11.191], [3.118, 7.917, 11.488], [0.369, 1.413, 7.795], [4.37, 0.25, 5.433], [2.204, 6.546, 11.756], [9.456, 5.36, 5.137], [0.778, 6.834, 12.432], [3.315, 7.041, 8.438], [2.58, 1.058, 11.442], [6.755, 10.207, 11.125], [8.207, 6.273, 7.284], [3.06, 4.377, 6.191], [7.349, 2.369, 6.88], [6.36, 7.508, 19.243], [9.861, 5.062, 24.366], [6.364, 7.869, 24.422], [7.999, 10.141, 20.354], [1.114, 9.02, 23.991], [9.863, 10.312, 24.368], [8.112, 3.77, 23.995], [4.62, 3.596, 18.379], [1.113, 7.55, 22.6], [1.111, 5.026, 22.408], [2.862, 5.062, 24.362], [2.83, 3.672, 20.2], [7.783, 9.529, 15.203], [2.863, 1.186, 22.892], [9.76, 2.326, 16.819], [8.115, 9.019, 23.995], [6.36, 2.62, 24.423], [6.362, 1.183, 22.897], [1.112, 3.77, 23.99], [8.11, 2.299, 22.609], [6.263, 3.626, 20.332], [2.864, 6.436, 22.892], [8.036, 4.668, 20.297], [4.621, 10.276, 22.41], [6.325, 8.957, 20.679], [2.864, 7.872, 24.418], [4.618, 5.026, 22.41], [4.613, 3.77, 23.992], [2.828, 6.154, 20.791], [9.816, 5.294, 17.216], [1.27, 10.241, 20.321], [8.113, 7.549, 22.606], [0.891, 3.506, 18.566], [6.324, 0.38, 17.247], [8.112, 5.023, 22.412], [7.893, 4.608, 16.83], [9.882, 6.998, 18.506], [2.804, 2.468, 18.542], [4.615, 7.55, 22.604], [9.86, 1.184, 22.895], [2.925, 9.018, 20.558], [9.819, 3.555, 20.511], [9.682, 8.278, 16.993], [6.4, 6.15, 20.797], [8.112, 10.274, 22.412], [6.17, 2.206, 18.42], [6.362, 5.06, 24.369], [9.877, 0.705, 20.718], [1.312, 6.137, 18.697], [0.819, 5.252, 14.868], [1.111, 10.275, 22.408], [9.853, 2.168, 18.911], [9.866, 7.872, 24.418], [4.609, 10.253, 20.306], [4.616, 9.02, 23.993], [1.11, 2.299, 22.601], [1.057, 4.809, 20.245], [1.216, 0.95, 18.668], [6.453, 0.968, 20.492], [9.835, 6.155, 20.565], [6.364, 6.434, 22.896], [4.613, 2.301, 22.603], [9.862, 6.435, 22.894], [6.363, 10.31, 24.371], [2.864, 10.313, 24.361], [6.674, 2.985, 16.618], [2.861, 2.622, 24.416], [7.832, 5.946, 18.643], [4.601, 4.767, 20.245], [2.854, 0.988, 20.803], [9.863, 2.622, 24.42], [0.797, 8.613, 19.197], [5.04, 8.651, 15.135], [6.776, 7.071, 11.497], [9.875, 8.881, 12.837], [2.799, 7.576, 19.144], [4.599, 9.583, 16.82], [8.327, 8.46, 19.238], [4.364, 1.087, 18.76], [8.056, 9.523, 17.162], [5.627, 6.555, 13.488], [6.582, 5.857, 16.083], [4.407, 4.418, 14.62], [3.296, 0.38, 16.245], [4.015, 5.473, 16.632], [4.627, 6.289, 18.884], [2.99, 8.094, 17.187], [3.503, 2.221, 14.647], [4.729, 8.853, 18.837], [6.62, 8.133, 17.212], [0.564, 3.812, 16.259], [1.194, 9.722, 16.723], [6.704, 7.61, 15.079], [0.18, 10.313, 14.659], [0.975, 2.394, 14.439], [2.517, 3.328, 16.696], [8.797, 4.196, 14.942], [8.598, 7.144, 14.076], [9.728, 5.576, 13.766], [8.082, 3.3, 18.676], [8.044, 1.676, 15.101], [8.547, 0.536, 18.562]]}, "run_times": ["melt and quench of 2 cells with the learned potential PET-MAD, 64 runs (174 atoms): 2,868 to 5,263 s each on 4 vCPUs (AMD EPYC, Intel Xeon).", "r²SCAN relaxation, 127 runs (174 atoms): 126 to 1,047 s each on 16 vCPUs (AMD EPYC, Intel Xeon).", "HSE06 single point, 4 runs (174 atoms): 421 to 773 s each on 16 vCPUs (AMD EPYC)."]}